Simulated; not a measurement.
{"formula": "Eu5Rh2", "space_group": "C2/c", "property": "Bader charges", "method": {"name": "r²SCAN, with Bader's analysis of the density", "program": "our DFT code", "known_error": "In our tests on over 100 crystals, our DFT code's and VASP's mean charges of an element differed by 0.01 e in the median, and by about 0.3 e at most, in perchlorates, where our DFT code's match a calculation with all the electrons."}, "notes": ["Sites are numbered by element in the order of the structure's list, and are given only where an element's atoms differ by 0.05 e or more.", "A Bader charge is not an oxidation state: in a salt it's usually smaller, and in an alloy it also counts how the atoms share the space.", "Our own script averages the atoms' charges, and gives any maximum of the density on a bond between two like atoms of a non-metal or metalloid to those atoms.", "Electrons between the atoms, as in an electride, count as an atom's unless the density has a maximum there.", "The remaining notes are on the crystal's structure and ground state.", "r²SCAN puts Eu's filled 4f levels too high, which narrows the gap of a compound of divalent Eu or closes it, and its volume can be 5% too small.", "r²SCAN can choose the wrong magnetic order in a metal."], "structure": {"cell": {"a": 16.431, "b": 6.641, "c": 7.616, "beta": 96.94}, "sites": [["Eu", "4e", 0, 0.0757, 0.25], ["Eu", "8f", 0.0908, 0.3892, 0.918], ["Eu", "8f", 0.2165, 0.0811, 0.3181], ["Rh", "8f", 0.1106, 0.2123, 0.5805]], "relaxed_in": "r²SCAN", "starting_structure": "a calculated one from the Open Quantum Materials Database"}, "values": {"mean_charges_e": {"Eu": 0.85, "Rh": -2.11}, "charges_of_unlike_sites_e": {"Eu1": 0.96, "Eu2": 0.86, "Eu3": 0.77}, "mean_basin_volumes_Å3": {"Eu": 26.7, "Rh": 36.3}}, "ground_state": {"method": "r²SCAN", "program": "our DFT code", "energy_above_hull_meV_per_atom": 0, "magnetic_order": "ferromagnetic"}, "run_times": {"this_property": ["Our DFT code, r²SCAN single point with Bader charges (14 atoms, 240 k-points, spin-polarised): 5.8 min on 16 vCPUs (AMD EPYC)."]}}